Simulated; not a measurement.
{"formula": "MoMnPd4", "space_group": "P4/mmm", "property": "Bader charges", "method": {"name": "r²SCAN, with Bader's analysis of the density", "program": "our DFT code", "known_error": "In our tests on over 100 crystals, our DFT code's and VASP's mean charges of an element differed by 0.01 e in the median, and by about 0.3 e at most, in perchlorates, where our DFT code's match a calculation with all the electrons."}, "notes": ["Sites are numbered by element in the order of the structure's list, and are given only where an element's atoms differ by 0.05 e or more.", "A Bader charge is not an oxidation state: in a salt it's usually smaller, and in an alloy it also counts how the atoms share the space.", "Our own script averages the atoms' charges, and gives any maximum of the density on a bond between two like atoms of a non-metal or metalloid to those atoms.", "Electrons between the atoms, as in an electride, count as an atom's unless the density has a maximum there.", "The remaining notes are on the crystal's structure and ground state.", "r²SCAN can give a metal moments that are too large, or that the real one lacks, and can choose the wrong order."], "values": {"mean_charges_e": {"Mo": 0.75, "Mn": 0.82, "Pd": -0.39}, "charges_of_unlike_sites_e": {"Pd1": -0.43, "Pd2": -0.36}, "mean_basin_volumes_Å3": {"Mo": 13.8, "Mn": 10.9, "Pd": 16.1}}, "structure": {"cell": {"a": 2.772, "c": 11.565}, "sites": [["Mo", "1a", 0, 0, 0], ["Mn", "1d", 0.5, 0.5, 0.5], ["Pd", "2g", 0, 0, 0.3425], ["Pd", "2h", 0.5, 0.5, 0.1655]], "relaxed_in": "r²SCAN", "starting_structure": "a calculated one from the Alexandria database"}, "ground_state": {"method": "r²SCAN", "program": "our DFT code", "energy_above_hull_meV_per_atom": 16, "magnetic_order": "antiferromagnetic"}, "run_times": {"this_property": ["Our DFT code, r²SCAN single point with Bader charges (12 atoms, 675 k-points, spin-polarised): 27 s on 16 vCPUs (AMD EPYC)."]}}